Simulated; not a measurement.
{"formula": "FeO(SO4)", "space_group": "C2/c", "property": "magnetic ordering temperature, exchange couplings and magnons", "method": {"name": "r²SCAN+U (U = 2.5 eV on Fe) fit to collinear orders' energies, with a classical Monte Carlo", "program": "The DFT code and UppASD 6.0.2", "known_error": "On oxides and fluorides with a U it was mostly too low, and came within a quarter of the measured ordering temperature for 7 of 9 in our first test but only 1 of 11 in a second, where it gave 0.1 to 2 times the measured one, and it was far too high for a ferromagnetic iodide."}, "notes": ["These values belong to the calculated collinear order, which may well not be the real one, and another order would have others.", "The couplings are from the energies of collinear orders, with the relaxed crystal held. 16 runs were made, in cells of up to 28 atoms. The k-meshes have 60 to 128 points. The order's distortion, which is averaged out of the structure, is left out of these runs too. It lowers the calculated order, so the model can understate that order's stability and its ordering temperature.", "The model leaves out anisotropy, which can hold a collinear order against a small gain.", "The Curie–Weiss temperature is much rougher than an ordering temperature, and can have the wrong sign where couplings compete.", "A coupling's neighbours are the number of such pairs that an atom of its first site has, on average.", "With the same couplings, quantum spins S would have mean-field and Curie–Weiss temperatures (S + 1)/S times as large as these classical ones.", "With a U the couplings and magnons may still be too strong. Classical spins order too low, which can hide that in the temperature.", "The remaining notes are on the crystal's structure and ground state.", "In our tests on oxides, the gap in r²SCAN with a U missed measured ones by 0.5 eV on average, and was about as often too wide as too narrow.", "r²SCAN+U can choose the wrong magnetic order, or give one to a crystal that really has none."], "caution": "Some of these results are doubtful; see the notes after them.", "values": {"neel_temperature_K": null, "mean_field_temperature_K": null, "curie_weiss_temperature_K": 6.9, "model_keeps_the_order": false, "magnon_bandwidth_meV": null, "mean_spins_with_what_they_induce_μB": {"Fe": 4.0}, "chief_couplings": [{"pair": "Fe–Fe", "distance_Å": 3.36, "neighbours": 2, "spins": "half opposed", "J_meV": 11.9}, {"pair": "Fe–Fe", "distance_Å": 5.21, "neighbours": 2, "spins": "opposed", "J_meV": -4.0}, {"pair": "Fe–Fe", "distance_Å": 5.39, "neighbours": 4, "spins": "half opposed", "J_meV": -0.18}, {"pair": "Fe–Fe", "distance_Å": 6.14, "neighbours": 2, "spins": "half opposed", "J_meV": -0.8}, {"pair": "Fe–Fe", "distance_Å": 6.71, "neighbours": 2, "spins": "opposed", "J_meV": -5.8}]}, "structure": {"cell": {"a": 6.723, "b": 7.961, "c": 6.71, "beta": 114.6}, "sites": [["Fe", "4a", 0, 0, 0], ["S", "4e", 0, 0.3306, 0.25], ["O", "4e", 0, 0.9217, 0.25], ["O", "8f", 0.0944, 0.2227, 0.1291], ["O", "8f", 0.1746, 0.4355, 0.4054]], "relaxed_in": "r²SCAN+U (U = 2.5 eV on Fe)", "starting_structure": "a calculated one from the Alexandria database"}, "ground_state": {"method": "r²SCAN+U", "program": "dft", "energy_above_hull_meV_per_atom": 159, "magnetic_order": "antiferromagnetic"}, "notes_on_the_results": {"notes": ["They are fitted to E = −Σ J e·e over pairs of unit vectors, so a positive J favours parallel spins. There are 7 couplings, out to 6.7 Å, which take in those of longer bonds. Of the couplings, 2 are too small to tell from none, and taken as none. The fit misses the energies by 0.12 meV per spin, where those energies span 31 meV per spin.", "All of one atom's couplings add up to: Fe +19.7 meV. In such a sum each counts as positive where it favours this order. In the model, parallel spins lie 9.0 meV per spin above this order, with the structure held.", "Cooled in UppASD, the model ends in a spiral or canted state, 3.0 meV per spin below this order. That gain is 23.4% of the cooled state's energy. In that state the Fe–Fe pairs at 3.36 Å that are opposed in this order have a mean cosine of +0.48, and the Fe–Fe pairs at 3.36 Å that are parallel in this order have a mean cosine of +0.48.", "In a classical Monte Carlo (UppASD) the cooled state orders at 44 K, against 99 K in mean field. Since that state isn't the collinear order that was calculated, neither of its temperatures is given as a value.", "The remaining notes are on the crystal's structure and ground state.", "In its magnetic order, a distortion shifts atoms by up to 0.02 Å, which is averaged out in the structure that is given."]}, "run_times": {"this_property": ["r²SCAN+U single point, 16 runs (spin-polarised): from 13 s (28 atoms, 60 k-points) to 40 s (28 atoms, 72 k-points) on 16 vCPUs (Intel Xeon), summing to 6.6 min.", "UppASD, classical Heisenberg Monte Carlo temperature scan with the model's ground state (4 spins and 24 couplings per cell, supercells of some thousands of spins): 37 s on 16 vCPUs (AMD EPYC).", "Together these used 1.9 vCPU-hours."]}}